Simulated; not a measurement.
{"formula": "YScRu4", "space_group": "F-43m", "property": "electric field gradients and quadrupole couplings", "method": {"name": "r²SCAN", "program": "dft", "known_error": "In our tests on 74 crystals, none a known magnet or with a U, 83 quadrupole couplings lay typically 10% from the measured ones, but small ones can be far off, and in four salts with nearly degenerate d orbitals Fe's Mössbauer splittings were mostly 1.6 to 3 times too large."}, "notes": ["The gradients are for atoms at rest. Vzz is the tensor's principal value of largest size. A coupling is the size of eQVzz/h, for the isotope's tabulated quadrupole moment Q (Stone, IAEA, INDC(NDS)-0833, 2021).", "The gradients are those of the magnetic state, whose order, uneven filling of the orbitals or slight distortion can give a site a gradient or an asymmetry that the structure's symmetry forbids. Where it makes a site's atoms differ, the largest is given. An NQR line leaves out the hyperfine field of that order, which would split it."], "caution": "The crystal's structure or ground state is in some doubt; see the notes after the results.", "structure": {"cell": {"a": 7.407}, "sites": [["Y", "4a", 0, 0, 0], ["Sc", "4c", 0.25, 0.25, 0.25], ["Ru", "16e", 0.6246, 0.6246, 0.6246]], "relaxed_in": "r²SCAN", "starting_structure": "a calculated one from the Alexandria database"}, "values": {"sites": {"Y": {"Vzz_1e21_V_per_m2": 0.0}, "Sc": {"Vzz_1e21_V_per_m2": 0.0}, "Ru": {"Vzz_1e21_V_per_m2": -1.81, "asymmetry": 0.0, "Vzz_axis": "along ⟨111⟩", "isotope": "101Ru", "quadrupole_coupling_size_MHz": 20.1, "highest_NQR_line_MHz": 6.04}}}, "ground_state": {"method": "r²SCAN", "program": "dft", "energy_above_hull_meV_per_atom": 48, "magnetic_order": "ferromagnetic", "kind_of_order_is_decided_in_this_method": false}, "notes_on_the_results": {"notes": ["Among the atoms of Ru, Vzz lies along 4 different directions.", "By Löwdin's projections, Ru's d orbitals hold 7.32 electrons, and dxy + dx²−y² − (dxz + dyz)/2 − dz² is +0.25, with z along the axis of Vzz. These counts move charge from anions to cations, so they compare only between sites with like neighbours, and to about 0.03 electron. A positive imbalance makes Vzz more positive, but uneven p orbitals, which aren't counted, often outweigh it.", "The remaining notes are on the crystal's structure and ground state.", "The magnetic order is undecided, since the lowest states are too close to rank with confidence. DFT often gives a metal weak moments that the real one lacks, so this one's may not be real."]}, "run_times": {"this_property": ["r²SCAN single point with electric field gradients (6 atoms, 16×16×16 k-mesh, spin-polarised): 32 s on 16 vCPUs (AMD EPYC).", "r²SCAN single point with electric field gradients (6 atoms, 12×12×12 k-mesh, spin-polarised): 57 s on 4 vCPUs (AMD EPYC).", "r²SCAN single point (6 atoms, 1,024 k-points, spin-polarised): 37 s on 4 vCPUs (AMD EPYC).", "Together these used 15 vCPU-minutes."]}}